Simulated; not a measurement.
{"what": "the O 1s XPS line, atom by atom", "series": ["the O 1s line in this stack, by the atom's bonds and depth, with typical atoms of the commonest and the most unlike bondings", "the core lines of amorphous HfO₂ between electrodes, by the electrode", "the O 1s line of O in each bonding at an interface, from that of the amorphous HfO₂ there, by the stack"], "stack": "amorphous HfO₂ between TiN(001) electrodes", "model": "The clean cell has 289 atoms and an area of 116 Å², with sides of 10.8 and 10.8 Å. It repeats the electrode and the oxide with no vacuum, so it's a shorted capacitor with two interfaces, whose outer planes of metal are 18.8 Å apart. The electrode is 5 atomic planes of rock-salt TiN(001). It has r²SCAN's lattice. The oxide has its exact formula, with no further oxygen for the electrode. So thin a glass lies partly in layers along the electrodes. The learned potential PET-MAD melted the oxide and cooled it over 19 ps to its bulk's density, with springs that kept the electrode whole and the layers from mixing. r²SCAN took the lowest of 3 such stacks, tried 14 local disturbances on it (none of the last round lowered it by over 0.06 eV), and relaxed its atoms and period. It is one model, and a real interface has many structures. A barrier comes from a straight line through the oxide's inner potentials, extended towards the metal, though in a glass they can bend. ", "method": "XPS binding energies by ΔSCF in VASP 6.6.1, with plane waves to 420 eV and PAW potentials, in the meta-GGA r²SCAN, the meta-GGA LAK and the GGA PBEsol, each self-consistent. A binding energy is the total energy with one core electron taken from one atom, less the ground state's, with the atoms held. The valence electrons relax about the hole. The hole is spherical and has no spin, and the other core electrons are frozen, so there are no multiplets, spin–orbit splittings, satellites or widths. The structures were relaxed beforehand in our DFT code's r²SCAN. The runs have the one k-point (¼, ¼, 0), 0.2 eV of Gaussian smearing and no spin. The electron goes to the Fermi level, so the cell stays neutral. The hole's periodic images are removed by this study's own model of a Gaussian charge between grounded plates, with the oxide's calculated optical permittivity. The metal's electrons screen the hole, partly on its own atom, whose gain is counted in the bands within about 1 eV of the Fermi level. Holes are made only in the metal and within about 5.5 Å of it, since in so small a cell a further one and its images can pull the oxide's conduction band down to the Fermi level. The PAW files are Hf_sv_GW, N, O and Ti_sv. Where mixing didn't settle, a run went on by direct minimisation, and any error from FEXCP is that first try's.", "known_errors": "Against measurements, this study's HSE06 values (r²SCAN's at metals) were off on average by 0.32 eV (28.4%) in 55 shifts of atoms at interfaces or defects (with the right sign in 50 of the 51 of 0.3 eV or more), 0.33 eV (12.1%) in 16 shifts between layers (with the right sign in 16 of the 16 of 0.3 eV or more) and 0.42 eV (42% of a typical shift of 1 eV) in 38 lines counted from another element's or from a metal's Fermi level. Our marks are 25% with nine right signs in ten for each of the first two groups, and 0.5 eV for the third. By those, the first misses. Without GeO₂'s values, whose miss led us to change Ge's PAW file, the first group was 0.29 eV (26.6%) off, and the first misses. 49 more measured values have no calculated one. A measured peak's assignment to a bonding is itself often inferred, and some were measured on another shell, as Ga's and Ge's 3d. Of the shifts in the first two groups, O's 12 were 0.50 eV (32.1%) off. As a test of the frozen core, HSE06's shifts between gas molecules were set against all-electron ΔSCF in PySCF: O 1s was, on average over 15 shifts, 0.02 eV (1%) off. The oxide's binding energies include this model's interface dipole, and are probably too high: against 18 measurements, such stacks' barriers for electrons in our DFT code's HSE06 were 0.8 eV off on average (25%) with oxidised interfaces and 1.3 eV (42%) with stoichiometric ones, mostly too low. In r²SCAN, in two stacks on Ru, a 4 × 4 mesh of k-points lowered the metal's line by 0.12 to 0.13 eV, which can be most of a metal atom's shift, and six of the oxide's by up to 0.06 eV (6% of a shift of 1 eV). In four stacks, twice the area moved eight of the oxide's lines by −0.07 to +0.12 eV. It raised most those whose hole draws part of an electron into the oxide, as happens where the barrier is low. ", "conventions": "A shift is positive where the binding energy is higher, and counts from a layer's mean line in the clean stack: O 1s from that of the amorphous HfO₂. A mean line is that of the layer's regular inner atoms, with their mean initial state and the mean screening of up to three of them. In the oxide they are those 3 to 5.5 Å from the metal, which screens them more than it would a thick film, and so unevenly that this zero is uncertain by a few tenths of an eV. A shift's initial-state part is that of the core's Kohn–Sham level in the ground state, and its final-state part is the rest, which comes from how the hole is screened. Each binding energy is calculated as a difference from the same line in a gas, and put on an absolute scale by the measured O 1s at 539.9 eV in H₂O (as given in Huang, J. Chem. Theory Comput., 20, 7990, 2024). A shift uses no measured value. Bader charges are our DFT code's, in r²SCAN, without the hole. Atoms keep their numbers in the clean stack. A depth counts from the plane that divides two layers, which an interface's own atoms can lie on either side of.", "mean_lines": [{"line": "O 1s", "layer": "amorphous HfO₂", "inner_atoms": 30, "of_which_a_hole_counts_in_the_mean": 3, "shift_eV": "the zero", "O 1s binding energy from the Fermi level, eV": {"r²SCAN": 531.38, "LAK": 531.43, "PBEsol": 531.34}, "standard_deviation_of_their_initial_state_shifts_in_PBEsol_eV": 0.25, "part of the line that is screening by the other layers, in the continuum model, eV": -0.3}], "atoms_with_a_hole": [{"atom": "O184", "place": "2.1 Å into the amorphous HfO₂ from the electrode's outer plane at interface 1", "bonds_angstrom": {"Hf258": 1.994, "Hf266": 2.106, "Ti126": 2.107}, "bond_angles_degrees": [99, 120, 141], "bader_charge": -1.34, "O 1s shift, eV": {"r²SCAN": -0.67, "LAK": -0.67, "PBEsol": -0.64}, "parts_of_PBEsol's_shift_eV": {"initial_state": -0.48, "final_state": -0.16}, "O 1s binding energy from the Fermi level, eV": {"r²SCAN": 530.7, "LAK": 530.76, "PBEsol": 530.7}, "its_gain_of_electrons_with_the_hole_in_r²SCAN": 0.0}, {"atom": "O186", "place": "2.2 Å into the amorphous HfO₂ from the electrode's outer plane at interface 1", "bonds_angstrom": {"Hf243": 2.151, "Hf229": 2.172, "Hf234": 2.211, "Ti129": 2.214}, "bader_charge": -1.4, "O 1s shift, eV": {"r²SCAN": 0.1, "LAK": 0.07, "PBEsol": 0.13}, "parts_of_PBEsol's_shift_eV": {"initial_state": 0.38, "final_state": -0.25}, "O 1s binding energy from the Fermi level, eV": {"r²SCAN": 531.47, "LAK": 531.5, "PBEsol": 531.47}, "its_gain_of_electrons_with_the_hole_in_r²SCAN": 0.0}, {"atom": "O235", "place": "2.2 Å into the amorphous HfO₂ from the electrode's outer plane at interface 1", "bonds_angstrom": {"Ti123": 2.229, "Hf234": 2.272, "Hf151": 2.316, "Hf161": 2.417, "Hf281": 2.516}, "bader_charge": -1.43, "O 1s shift, eV": {"r²SCAN": -0.09, "LAK": -0.11, "PBEsol": -0.06}, "parts_of_PBEsol's_shift_eV": {"initial_state": 0.25, "final_state": -0.31}, "O 1s binding energy from the Fermi level, eV": {"r²SCAN": 531.28, "LAK": 531.32, "PBEsol": 531.28}, "its_gain_of_electrons_with_the_hole_in_r²SCAN": 0.0}, {"atom": "O212", "place": "4.1 Å into the amorphous HfO₂ from the electrode's outer plane at interface 1", "bonds_angstrom": {"Hf162": 2.072, "Hf222": 2.123, "Hf161": 2.182}, "bond_angles_degrees": [102, 103, 154], "bader_charge": -1.33, "O 1s shift, eV": {"r²SCAN": -0.21, "LAK": -0.2, "PBEsol": -0.2}, "parts_of_PBEsol's_shift_eV": {"initial_state": -0.24, "final_state": 0.04}, "O 1s binding energy from the Fermi level, eV": {"r²SCAN": 531.17, "LAK": 531.23, "PBEsol": 531.14}, "its_gain_of_electrons_with_the_hole_in_r²SCAN": 0.0}, {"atom": "O153", "place": "4.3 Å into the amorphous HfO₂ from the electrode's outer plane at interface 1", "bonds_angstrom": {"Hf221": 1.911, "Hf281": 2.031}, "bond_angles_degrees": [126], "bader_charge": -1.29, "O 1s shift, eV": {"r²SCAN": -0.64, "LAK": -0.61, "PBEsol": -0.64}, "parts_of_PBEsol's_shift_eV": {"initial_state": -0.72, "final_state": 0.08}, "O 1s binding energy from the Fermi level, eV": {"r²SCAN": 530.74, "LAK": 530.82, "PBEsol": 530.7}, "its_gain_of_electrons_with_the_hole_in_r²SCAN": 0.0}, {"atom": "O262", "place": "4.4 Å into the amorphous HfO₂ from the electrode's outer plane at interface 1", "bonds_angstrom": {"Hf275": 2.162, "Hf243": 2.173, "Hf222": 2.276, "Hf140": 2.367}, "bader_charge": -1.41, "O 1s shift, eV": {"r²SCAN": 0.4, "LAK": 0.39, "PBEsol": 0.37}, "parts_of_PBEsol's_shift_eV": {"initial_state": 0.4, "final_state": -0.03}, "O 1s binding energy from the Fermi level, eV": {"r²SCAN": 531.77, "LAK": 531.82, "PBEsol": 531.71}, "its_gain_of_electrons_with_the_hole_in_r²SCAN": 0.0}, {"atom": "O152", "place": "4.1 Å into the amorphous HfO₂ from the electrode's outer plane at interface 2", "bonds_angstrom": {"Hf213": 2.059, "Hf206": 2.062, "Hf249": 2.071}, "bond_angles_degrees": [96, 102, 152], "bader_charge": -1.34, "O 1s shift, eV": {"r²SCAN": -0.07, "LAK": -0.08, "PBEsol": -0.07}, "parts_of_PBEsol's_shift_eV": {"initial_state": -0.06, "final_state": -0.01}, "O 1s binding energy from the Fermi level, eV": {"r²SCAN": 531.31, "LAK": 531.35, "PBEsol": 531.27}, "its_gain_of_electrons_with_the_hole_in_r²SCAN": 0.0}, {"atom": "O286", "place": "2.2 Å into the amorphous HfO₂ from the electrode's outer plane at interface 2", "bonds_angstrom": {"Hf274": 1.978, "Hf174": 2.041, "Ti20": 2.223}, "bond_angles_degrees": [88, 105, 166], "bader_charge": -1.33, "O 1s shift, eV": {"r²SCAN": -0.34, "LAK": -0.34, "PBEsol": -0.31}, "parts_of_PBEsol's_shift_eV": {"initial_state": -0.07, "final_state": -0.24}, "O 1s binding energy from the Fermi level, eV": {"r²SCAN": 531.03, "LAK": 531.09, "PBEsol": 531.03}, "its_gain_of_electrons_with_the_hole_in_r²SCAN": 0.0}], "agreement_of_the_functionals_on_those_shifts": {"margin": 0.1, "all methods": {"on_each_atom's_sign": {"agree": 5, "disagree": 0, "too_close_to_tell": 3}, "on_each_pair's_order": {"agree": 25, "disagree": 0, "too_close_to_tell": 3}}, "LAK against r²SCAN": {"on_each_atom's_sign": {"agree": 5, "disagree": 0, "too_close_to_tell": 3}, "on_each_pair's_order": {"agree": 25, "disagree": 0, "too_close_to_tell": 3}, "mean_difference": -0.00375, "mean_absolute_difference_as_percent_of_the_mean_size": 4.4, "mean_absolute_difference_in_changes_between_atoms_as_percent_of_their_mean_size": 5.0}, "PBEsol against r²SCAN": {"on_each_atom's_sign": {"agree": 5, "disagree": 0, "too_close_to_tell": 3}, "on_each_pair's_order": {"agree": 26, "disagree": 0, "too_close_to_tell": 2}, "mean_difference": 0.0125, "mean_absolute_difference_as_percent_of_the_mean_size": 6.3, "mean_absolute_difference_in_changes_between_atoms_as_percent_of_their_mean_size": 5.6}}, "PBEsol's initial-state shifts of all the O atoms, with no hole": [{"layer": "amorphous HfO₂", "bonded_to": "two Hf", "atoms": 3, "mean_eV": -0.49, "range_eV": [-0.78, 0.03]}, {"layer": "amorphous HfO₂", "bonded_to": "three Hf", "atoms": 50, "mean_eV": -0.03, "range_eV": [-0.39, 0.52]}, {"layer": "amorphous HfO₂", "bonded_to": "four Hf", "atoms": 28, "mean_eV": 0.17, "range_eV": [-0.22, 0.7]}, {"layer": "amorphous HfO₂", "bonded_to": "four Hf and one Ti", "atoms": 1, "mean_eV": 0.25}, {"layer": "amorphous HfO₂", "bonded_to": "three Hf and one Ti", "atoms": 15, "mean_eV": 0.31, "range_eV": [-0.08, 0.81]}, {"layer": "amorphous HfO₂", "bonded_to": "two Hf and one Ti", "atoms": 9, "mean_eV": -0.25, "range_eV": [-0.55, 0.02]}], "median minutes for one hole on 32 CPUs, with each functional starting from the last one's orbitals": {"PBEsol": 11.6, "r²SCAN": 7.9, "LAK": 8.5}, "run_times": ["single points of the ground state in VASP, in PBEsol, then r²SCAN, then LAK (289 atoms): 1,468 s on 32 vCPUs (Intel Xeon).", "single points with a core hole in VASP, in PBEsol, then r²SCAN, then LAK, 8 runs (289 atoms): 1,410 to 2,148 s each on 32 vCPUs (AMD EPYC, Intel Xeon)."]}